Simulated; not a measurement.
{"formula": "CuMgInTe3", "space_group": "Cm", "property": "spin–orbit splittings at the band edges", "method": {"name": "r²SCAN with spin–orbit coupling", "program": "dft", "known_error": "In our tests on 11 semiconductors with no atom heavier than tellurium, r²SCAN's split-off energies were typically 5% under the measured ones (in Carrier and Wei, arXiv:cond-mat/0403409), while its gaps are usually too narrow, and its spin splittings have had only one test against measurement (Sakano et al., arXiv:1205.3005)."}, "notes": ["The bands, and so the gap, were made self-consistent with spin–orbit coupling, with no atom moved.", "The remaining notes are on the crystal's structure and ground state.", "r²SCAN+rVV10 puts Cu's and Ag's filled d levels too high, so such a compound's gap is typically 0.6 to 1.1 eV too narrow, and can close.", "With spin–orbit coupling a gap in r²SCAN+rVV10 is usually too narrow, so it needn't be nearer the real one than the gap without."], "structure": {"cell": {"a": 14.751, "b": 4.444, "c": 6.274, "beta": 115.17}, "sites": [["Cu", "2a", 0, 0, 0], ["Mg", "2a", 0.3385, 0, 0.3247], ["In", "2a", 0.6631, 0, 0.6375], ["Te", "2a", 0.1573, 0, 0.9134], ["Te", "2a", 0.4985, 0, 0.2042], ["Te", "2a", 0.8448, 0, 0.5958]], "relaxed_in": "r²SCAN+rVV10", "starting_structure": "a calculated one, made by putting other elements into a structure from the Materials Project or the Crystallography Open Database and relaxing it with the learned potential PET-OMat"}, "values": {"r²SCAN_gap_without_the_coupling_eV": 0.88, "r²SCAN_gap_with_the_coupling_eV": 0.76, "valence_top_at": "Γ", "conduction_bottom_at": "Γ", "valence_split_off_energy_eV": 0.45, "valence_spin_splitting_meV": 2, "valence_spin_splitting_coefficient_α_eV_Å": 0.29, "conduction_spin_splitting_meV": 3, "conduction_spin_splitting_coefficient_α_eV_Å": 0.37}, "ground_state": {"method": "r²SCAN+rVV10", "program": "dft", "energy_above_hull_meV_per_atom": 27, "magnetic_order": "none"}, "notes_on_the_results": {"notes": ["Without the coupling, the valence edge at Γ has three levels within 222 meV. With it, the second pair of levels there lies 103 meV lower than the first, and the third 530 meV lower. That fits one threefold level which the crystal field has split, with a split-off energy of 451 meV, though the levels' orbitals weren't examined.", "Without the coupling, the conduction edge isn't a threefold level that lies clear of the other bands, so it gets no split-off energy.", "Spins at the valence edge: the band's two branches lie 2.1 meV apart. The edge lies 0.004 Å⁻¹ from Γ, where time reversal makes them meet, and under 1 meV higher than the band there. Near Γ they part by 2αk, with a linear coefficient α of 0.29 eV Å along [0 1 0], 0.14 roughly along [0 0 1], and next to nothing at right angles to both. The spins keep mostly to one axis, roughly along [1 0 0]. Their component along it makes up 91% of their squared length, with each direction of k weighted by its splitting squared. But the spin–orbit field that splits the branches keeps less to one axis than the spins do, since they follow it more fully along some axes than along others. The field's share, which is the largest α² over the sum of α² along α's three principal axes, is 80%, and counts as the overall share.", "Spins at the conduction edge: the band's two branches lie 2.8 meV apart. The edge lies 0.004 Å⁻¹ from Γ, where time reversal makes them meet, and under 1 meV lower than the band there. Near Γ they part by 2αk, with a linear coefficient α of 0.37 eV Å along [0 1 0], 0.15 roughly along [0 0 1], and next to nothing at right angles to both. The spins mix Rashba's pattern with Dresselhaus's. Their component along any one axis makes up at most 86% of their squared length, with each direction of k weighted by its splitting squared."]}, "run_times": {"this_property": ["r²SCAN single point, 2 runs (6 atoms): 7 s (48 k-points) and 20 s (192 k-points) on 4 vCPUs (AMD EPYC).", "r²SCAN single point with band energies, 2 runs (6 atoms, 135 k-points): 17 s (bands at 22 k-points) and 39 s (bands at 164 k-points) on 4 vCPUs (AMD EPYC).", "r²SCAN+SOC single point with band energies (6 atoms, 72 k-points, with a search for the band edges): 64 s on 16 vCPUs (AMD EPYC).", "Together these used 23 vCPU-minutes."]}}